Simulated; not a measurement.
{"formula": "CuZn2F6", "space_group": "P4_2/mnm", "property": "effective masses", "method": {"name": "r²SCAN without spin–orbit coupling or phonons, as the bare bands' conductivity masses, averaged over each edge's carriers at 300 K", "program": "The DFT code and BoltzTraP2 26.3.1", "known_error": "We have no test on magnets or on bands as narrow as its electrons' and holes', whose masses depend strongly on the functional, and whose real carriers often hop as small polarons."}, "notes": ["A carrier's mass is the harmonic mean over directions.", "The distance to the next band is the least at one k-point, among the states within 0.1 eV of the edge.", "The masses are averaged over magnetic domains.", "The moments are held in their order, which a real crystal may have lost at 300 K. Another order, even of nearly the same energy, can halve or double a heavy mass.", "Values are capped at 50 mₑ. A heavier mass is only rough, and the interpolation's noise can make it far too light.", "The remaining notes are on the crystal's structure and ground state.", "r²SCAN can choose the wrong magnetic order, or give one to a crystal that really has none."], "caution": "Some of these results are doubtful; see the notes after them.", "structure": {"cell": {"a": 4.616, "c": 9.605}, "sites": [["Cu", "2a", 0, 0, 0], ["Zn", "4e", 0, 0, 0.3324], ["F", "4f", 0.2939, 0.2939, 0], ["F", "8j", 0.3005, 0.3005, 0.3315]], "relaxed_in": "r²SCAN", "starting_structure": "a calculated one from the Alexandria database"}, "values": {"electron_mass_mₑ": 32, "electron_masses_by_direction_mₑ": {"in the ab plane": 23, "along c": "over 50"}, "electron_density_of_states_mass_mₑ": 21, "effective_density_of_conduction_states_at_300_K_per_cm3": 2.4e+21, "distance_to_the_next_conduction_band_of_its_spin_eV": 0.0, "hole_mass_mₑ": "over 50", "hole_masses_by_direction_mₑ": {"in the ab plane": "over 50", "along c": "over 50"}, "hole_density_of_states_mass_mₑ": 35, "effective_density_of_valence_states_at_300_K_per_cm3": 5.3e+21, "distance_to_the_next_valence_band_of_its_spin_eV": 0.0}, "ground_state": {"method": "r²SCAN", "program": "dft", "energy_above_hull_meV_per_atom": 20, "magnetic_order": "antiferromagnetic"}, "notes_on_the_results": {"notes": ["Electrons: 22.7 mₑ in the ab plane and 180 along c, with a harmonic mean of 32.0. Their density-of-states mass, with all bands and valleys, is 21.2 mₑ. At the edge's own wavevector, the next band of its spin lies 0.02 eV higher. Among the states within 0.1 eV of the edge, that vertical distance falls to zero.", "Holes: 600 mₑ in the ab plane and 60 along c, with a harmonic mean of 150. Their density-of-states mass, with all bands and valleys, is 35.3 mₑ. At the edge's own wavevector, the next band of its spin lies 0.02 eV lower. Among the states within 0.1 eV of the edge, that vertical distance falls to zero.", "The gap of these bands, 1.11 eV, is well under HSE06's, 4.43, but HSE06 can overstate the gaps of such compounds, so either may be the nearer.", "The magnetic cell is twice as large as the crystal's primitive cell. That folds the bands, so the next band can be the same one, brought from another wavevector.", "The remaining notes are on the crystal's structure and ground state.", "Without a U, the gap in r²SCAN of a compound with moments on an open d shell can be several times too narrow."]}, "run_times": {"this_property": ["r²SCAN single point with band energies, 5 runs (36 atoms, 96 k-points, spin-polarised): from 34 s (bands at 2 k-points) to 4.9 min (bands at 320 k-points) on 16 vCPUs (AMD EPYC), summing to 12 min.", "BoltzTraP2, band interpolation and Boltzmann transport (36 atoms, 8 bands, 39 irreducible k-points): 4 s on 4 vCPUs (AMD EPYC).", "Together these used 3.2 vCPU-hours."]}}